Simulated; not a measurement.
{"formula": "C7H6CuN5", "space_group": "P2_1", "property": "orbital make-up of the electronic states", "method": {"name": "r²SCAN+rVV10, with Löwdin's projections of the states", "program": "our DFT code", "known_error": "In our tests on 61 crystals, our DFT code and VASP agreed within 0.05 eV on a centre and 1 point on a share nine times in ten, but another choice of orbitals often changes a share by 10 to 60% of itself, and typically moves a centre by 0.1 eV, or by 0.3 for an early metal's d and 0.7 for a metal's p."}, "notes": ["Our DFT code projects the states on free atoms' orbitals, made orthogonal by Löwdin's method, and our own script averages over energy, so counts and shares are approximate.", "A shell's centre is the mean energy of the middle 80% of its filled states, over all its element's atoms, and its marks are the means around their 10% and 90% points. Its count includes its share of the bonds, so a formally empty shell has one too.", "What a shell has below the lowest energy that is counted, as in the 2s bands of N, O and F, is left out, so its count can be short.", "Energies are from the valence-band top, and states are counted down to −12 eV. A shell may have gaps between its marks, so its centre is a mean and needn't be a level. Weight in a distant band can pull a mark far out, and the centre too.", "The shares of the highest filled and the lowest empty state are means over any states that are degenerate with them. Those within 0.3 eV can differ, since a flatter band nearby can outweigh that state.", "The rest of the states lies in shells that aren't named, such as most elements' outer s, or in no orbital, as between the atoms. Most metals' empty p shells aren't projected on, so their neighbours' counts and shares take in part of that weight.", "The remaining notes are on the crystal's structure and ground state.", "The gap in r²SCAN+rVV10 is typically 20 to 30% too narrow, by our tests."], "values": {"filled_shells": {"Cu 3d": {"electrons_per_atom": 9.7, "centre_eV": -0.81, "lower_mark_eV": -3.3, "upper_mark_eV": -0.1}, "C 2p": {"electrons_per_atom": 2.5, "centre_eV": -6.09, "lower_mark_eV": -9.2, "upper_mark_eV": -2.9}, "N 2p": {"electrons_per_atom": 3.1, "centre_eV": -5.43, "lower_mark_eV": -9.5, "upper_mark_eV": -2.5}, "H 1s": {"electrons_per_atom": 0.6, "centre_eV": -6.92, "lower_mark_eV": -9.8, "upper_mark_eV": -4.2}}, "shares_within_0.3_eV_of_the_valence_band_top_percent": {"Cu 3d": 75, "N 2p": 14, "C 2p": 3, "H 1s": 1, "the rest": 7}, "shares_within_0.3_eV_of_the_conduction_band_bottom_percent": {"C 2p": 64, "N 2p": 27, "Cu 3d": 2, "H 1s": 1, "the rest": 6}, "shares_of_the_highest_filled_state_percent": {"Cu 3d": 72, "N 2p": 16, "C 2p": 4, "H 1s": 1, "the rest": 7}, "shares_of_the_lowest_empty_state_percent": {"C 2p": 63, "N 2p": 28, "Cu 3d": 2, "H 1s": 1, "the rest": 6}}, "structure": {"cell": {"a": 8.16, "b": 5.652, "c": 9.114, "beta": 113.54}, "sites": [["Cu", "2a", 0.0972, -0.0012, 0.1234], ["C", "2a", 0.1362, 0.3937, 0.3583], ["C", "2a", 0.2096, 0.2421, 0.5048], ["C", "2a", 0.2668, 0.5325, 0.7291], ["C", "2a", 0.3336, 0.3814, 0.6456], ["C", "2a", 0.3837, 0.6749, 0.8492], ["C", "2a", 0.4349, 0.1603, 0.116], ["C", "2a", 0.4825, 0.8738, 0.3086], ["N", "2a", 0.0161, 0.5008, 0.1136], ["N", "2a", 0.0572, 0.6921, 0.2048], ["N", "2a", 0.0653, 0.3092, 0.2084], ["N", "2a", 0.1324, 0.6296, 0.3592], ["N", "2a", 0.3679, 0.0089, 0.1914], ["H", "2a", 0.0984, 0.1742, 0.5311], ["H", "2a", 0.1248, 0.5375, 0.7011], ["H", "2a", 0.2759, 0.0885, 0.4801], ["H", "2a", 0.3348, 0.7943, 0.9156], ["H", "2a", 0.3379, 0.2691, 0.0237], ["H", "2a", 0.4229, 0.756, 0.3679]], "relaxed_in": "r²SCAN+rVV10", "starting_structure": "a measured one from the Crystallography Open Database"}, "ground_state": {"method": "r²SCAN+rVV10", "program": "our DFT code", "energy_above_hull_meV_per_atom": 249, "magnetic_order": "none"}, "run_times": {"this_property": ["Our DFT code, r²SCAN+rVV10 single point with density of states (38 atoms, 60 k-points, 560-point k-mesh for the density of states): 1.9 min on 16 vCPUs (AMD EPYC)."]}}